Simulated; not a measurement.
{"formula": "Zn2TiO4", "space_group": "P4_322", "property": "lattice thermal conductivity", "of": {"temperature_K": 300}, "method": {"name": "the phonons' Boltzmann equation with three-phonon, four-phonon and isotope scattering, and wave-like tunnelling between branches, on forces from r²SCAN", "program": "The DFT code, phono3py 4.13 and FourPhonon 1.3, with our own scripts for the force constants", "known_error": "In our test of r²SCAN near 300 K on 7 crystals with such strongly damped phonons, it was typically a factor of 1.4 from the measured value, and mostly too low."}, "notes": ["The conductivity is a mean over directions, for the perfect lattice as it is at 0 K, whether or not that survives to this temperature.", "The force constants were fitted to the forces in 50 randomly displaced supercells, with Born charges found by perturbation theory with r²SCAN.", "The strongest bonds set the cubic forces' share, which says little of a loosely held atom.", "The carriers' medians are weighted by the heat that each mode carries, and that of the free path needn't be the product of the other two. These medians follow whichever modes still carry the heat, so more scattering can raise them.", "Branches are counted from the lowest at each wavevector.", "The phonons' mesh has 245 wavevectors, and a listed mode's share of the heat is that of all its equivalent wavevectors together. The modes nearest Γ also stand for the longer waves that the mesh misses, so their shares, and those of the lowest frequencies, depend on the mesh.", "Tunnelling between branches is in the conductivity, and is left out of the shares of the heat and of the medians. Tunnelling isn't calculated again for any figure in grains, with one isotope or without four-phonon scattering.", "The grains' walls are taken to scatter every phonon.", "Wavevectors q are in the reciprocal axes of the conventional cell.", "The remaining notes are on the crystal's structure and ground state.", "The gap in r²SCAN is typically 20 to 30% too narrow, by our tests."], "caution": "Some of these results are doubtful; see the notes after them.", "values": {"conductivity_W_per_m_K": 5.2, "conductivity_by_axis_W_per_m_K": {"a": 5.3, "b": 5.3, "c": 5.2}, "isotopically_pure_conductivity_W_per_m_K": 5.3, "conductivity_in_100_nm_grains_W_per_m_K": 3.0, "lattice_thermal_diffusivity_mm2_per_s": 1.7, "isochoric_heat_capacity_MJ_per_m3_K": 3.01, "heat_carriers": {"median_free_path_nm": 95, "median_speed_km_per_s": 3.5, "median_lifetime_ps": 26, "percent_of_heat_capacity_that_carries_half_the_heat": 0.21}, "frequency_below_which_heat_is_carried_cm-1": {"50%": 53, "90%": 90}, "percent_of_heat_by_frequency_cm-1": {"0 to 40": 35, "40 to 60": 35, "60 to 80": 19, "80 to 100": 4, "100 to 120": 2, "120 to 140": 1, "over 140": 5}, "percent_of_heat_by_branch": {"1": 26, "2": 41, "3": 23, "4": 1, "5": 0, "6": 1, "7 to 84": 8}, "modes_that_carry_the_most_heat": [{"branch": 2, "at": "q = (1/7, 0, 0)", "equivalent_wavevectors": 4, "frequency_cm-1": 32, "speed_km_per_s": 4.0, "lifetime_ps": 85, "percent_of_heat": 12.2}, {"branch": 3, "at": "q = (1/7, 0, 0)", "equivalent_wavevectors": 4, "frequency_cm-1": 57, "speed_km_per_s": 6.9, "lifetime_ps": 27, "percent_of_heat": 11.7}, {"branch": 1, "at": "q = (0, 0, 1/5)", "equivalent_wavevectors": 2, "frequency_cm-1": 32, "speed_km_per_s": 3.9, "lifetime_ps": 76, "percent_of_heat": 5.2}, {"branch": 2, "at": "q = (1/7, 0, 1/5)", "equivalent_wavevectors": 8, "frequency_cm-1": 39, "speed_km_per_s": 3.4, "lifetime_ps": 28, "percent_of_heat": 4.9}, {"branch": 2, "at": "q = (1/7, 1/7, 1/5)", "equivalent_wavevectors": 8, "frequency_cm-1": 53, "speed_km_per_s": 3.5, "lifetime_ps": 28, "percent_of_heat": 4.9}, {"branch": 2, "at": "q = (1/7, 1/7, 0)", "equivalent_wavevectors": 4, "frequency_cm-1": 44, "speed_km_per_s": 3.6, "lifetime_ps": 41, "percent_of_heat": 4.2}, {"branch": 2, "at": "q = (0, 0, 1/5)", "equivalent_wavevectors": 2, "frequency_cm-1": 32, "speed_km_per_s": 3.8, "lifetime_ps": 61, "percent_of_heat": 4.1}, {"branch": 3, "at": "q = (1/7, 0, 1/5)", "equivalent_wavevectors": 8, "frequency_cm-1": 80, "speed_km_per_s": 6.0, "lifetime_ps": 7.0, "percent_of_heat": 3.9}], "heat_capacity_weighted_anharmonic_linewidth_percent_of_frequency": 4.5, "cubic_forces_at_classical_thermal_displacements_percent_of_harmonic": 17, "four_phonon_percent_of_heat_carrying_phonons_scattering": 9, "tunnelling_percent_of_conductivity": 14}, "structure": {"cell": {"a": 5.999, "c": 8.38}, "sites": [["Zn", "4a", 0, 0.2432, 0], ["Zn", "4c", 0.2534, 0.2534, 0.625], ["Ti", "4b", 0.5, 0.2376, 0], ["O", "8d", 0.0244, 0.2646, 0.2503], ["O", "8d", 0.265, 0.4844, 0.0168]], "relaxed_in": "r²SCAN", "starting_structure": "a measured one from the Crystallography Open Database"}, "ground_state": {"method": "r²SCAN", "program": "dft", "energy_above_hull_meV_per_atom": 13, "magnetic_order": "none"}, "notes_on_the_results": {"notes": ["The conductivity would be 9% higher without four-phonon scattering, and unchanged in the relaxation-time approximation.", "Our own correction for the longest sound waves, which phono3py's mesh samples poorly, gives 22% of the conductivity.", "At 300 K its phonons are strongly damped. Heat then also shifts their frequencies, which is left out, and can change the value by a third or more.", "A separate calculation of its harmonic spectrum, by frozen waves, found no imaginary mode at its own wavevectors."]}, "run_times": {"this_property": ["Drawing of randomly displaced supercells: 3 s on 4 vCPUs (Intel Xeon).", "r²SCAN single point, 54 runs: from 8 s (84 atoms, 4 k-points) to 33 s (140 atoms, 6 k-points) on 16 vCPUs, summing to 16 min.", "r²SCAN DFPT permittivity and Born charges with their ground state (28 atoms, 64 k-points, 64-point k-mesh for the density and further k-points of its own for the field's response): 19 s on 16 vCPUs (AMD EPYC).", "phono3py and FourPhonon, phonon Boltzmann transport with three-phonon scattering and randomly sampled four-phonon processes, after a fit of force constants to given forces (28 atoms, 245 three-phonon q-points): 4.7 min on 16 vCPUs (AMD EPYC).", "Together these used 5.5 vCPU-hours."]}}